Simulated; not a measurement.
{"formula": "Ba3GaAs3", "space_group": "Pnma", "property": "relaxed structure and formation energy", "method": {"name": "r²SCAN+rVV10", "program": "dft"}, "notes": ["A learned potential took the relaxation's first steps, and DFT finished it. No distortion of lower symmetry was looked for, except any that an order of spins or orbitals brings, so the crystal may be unstable against one.", "The hull is built from a list of measured and predicted phases of these elements, in the same method. Most of those were relaxed by a learned potential and then loosely by DFT, which in a few left the potential's cell as it was.", "A label such as Ba1 counts that element's sites, in the structure's order.", "The formation energy is relative to bcc Ba, α-Ga and grey As."], "caution": "Some of these results are doubtful; see the notes after them.", "values": {"formation_energy_eV_per_atom": -1.243, "energy_above_hull_meV_per_atom": 0, "cohesive_energy_eV_per_atom": 3.94, "band_gap_eV": 0.98, "gap_is_direct": false, "least_direct_gap_eV": 0.99, "density_g_per_cm3": 5.17, "volume_Å3_per_atom": 32.41, "magnetic_order": "none", "dimensions_of_bonding": 3, "is_polar": false, "nearest_neighbours_Å": {"Ga–As": 2.52, "Ba–Ga": 3.25, "Ba–As": 3.28}, "neighbours": {"Ba1 and Ba2": "6 As at 3.28 to 3.59 Å and 2 Ga at 3.39 to 3.40 Å [BaAs₆ octahedron, angles 65 to 105°]", "Ba3 and Ba4": "1 Ga at 3.25 to 3.27 Å and 6 As at 3.34 to 3.60 Å [BaAs₆ octahedron, angles 72 to 101°]", "Ga": "4 As (1 at 2.52, 2 at 2.53 and 1 at 2.55 Å) and 2 Ba at 3.25 and 3.27 Å [GaAs₄ tetrahedron, angles 96 to 115°]", "As1 and As2": "2 Ga at 2.53 to 2.55 Å (83 to 84° apart) and 6 Ba at 3.30 to 3.60 Å", "As3 and As4": "1 Ga at 2.52 to 2.53 Å and 6 Ba at 3.28 to 3.46 Å"}, "shortest_distances_of_other_pairs_Å": {"Ga–Ga": 3.39}, "lowest_mixture_of_other_formulas": [{"formula": "Ba7Ga4As9", "space_group": "Pmmn", "share_of_atoms": 0.544, "formation_energy_eV_per_atom": -1.121, "structure_is_from": "the Materials Project"}, {"formula": "Ba5As4", "space_group": "Cmce", "share_of_atoms": 0.413, "formation_energy_eV_per_atom": -1.375, "structure_is_by_analogy": true}, {"formula": "BaGa4", "space_group": "I4/mmm", "share_of_atoms": 0.043, "formation_energy_eV_per_atom": -0.527, "structure_is_from": "the Materials Project"}], "energy_above_that_mixture_meV_per_atom": -43}, "measured": ["Measured at 200 K: a = 13.359 Å, b = 19.979 Å and c = 6.801 Å (Stoyko et al., Crystals, 2015; COD 1540503). The relaxed volume is the same. In the measured cell, the relaxed fractional coordinates put every atom within 0.01 Å of its measured place.", "Measured on Ba3GaAs3 (orthorhombic): density 5.17 g/cm³ (200 K, calculated from X-ray cell).", "Measured: volume 32.41 Å³/atom (200 K, diffraction)."], "structure": {"cell": {"a": 13.37, "b": 19.954, "c": 6.804}, "sites": [["Ba", "4c", 0.0207, 0.25, 0.1626], ["Ba", "4c", 0.2314, 0.25, 0.6863], ["Ba", "8d", 0.0106, 0.0754, 0.7747], ["Ba", "8d", 0.2342, 0.0749, 0.3126], ["Ga", "8d", 0.1275, 0.6649, 0.5174], ["As", "4c", 0.2714, 0.25, 0.2074], ["As", "4c", 0.4769, 0.25, 0.8259], ["As", "8d", 0.0171, 0.5912, 0.7257], ["As", "8d", 0.2401, 0.5922, 0.3091]], "relaxed_in": "r²SCAN+rVV10", "before_relaxation": {"source": "a measured one from the Crystallography Open Database", "space_group": "Pnma", "cell": {"a": 13.359, "b": 19.979, "c": 6.801}, "sites": [["Ba", "4c", 0.0206, 0.25, 0.1634], ["Ba", "4c", 0.2316, 0.25, 0.6862], ["Ba", "8d", 0.011, 0.0753, 0.775], ["Ba", "8d", 0.2341, 0.0748, 0.3122], ["Ga", "8d", 0.1274, 0.6649, 0.5169], ["As", "4c", 0.2708, 0.25, 0.2066], ["As", "4c", 0.4776, 0.25, 0.8255], ["As", "8d", 0.0169, 0.5912, 0.7261], ["As", "8d", 0.2399, 0.5921, 0.3081]]}}, "notes_on_the_results": {"notes": ["Through their 6 As, Ba1 and Ba2 each share faces with 2 Ga, edges with 12 Ba, and corners with 6 Ba (Ba–As–Ba 158 to 170°) and 4 Ga. Through their 6 As, Ba3 and Ba4 each share a face with 1 Ga, edges with 12 Ba, and corners with 6 Ba (Ba–As–Ba 152 to 168°) and 4 Ga. Through its 4 As, Ga shares faces with 4 Ba, an edge with 1 Ga, and corners with 12 Ba.", "Another structure of this formula, one built by analogy with a form of Ba₃AlAs₃, in space group Cmce, is level with the crystal, and has nearly the same volume.", "The relaxed crystal is itself among the listed phases, one from the Materials Project, and the Materials Project or the COD lists a sample in its space group.", "No moments survive from a start with parallel spins.", "The band gap is indirect, from the zone-boundary point k = (0, 0.5, 0) to Γ. At their nearest, the two edges' k-points lie 0.16 Å⁻¹ apart. The least direct gap lies at Γ. Here k is in the reciprocal axes of the conventional cell.", "At its size, the gap in r²SCAN+rVV10 is typically 20 to 40% too narrow, by our tests, and can be under half the real one."], "on_the_method": {"known_error": "On compounds with a large volume per atom in our tests, it missed measured formation enthalpies by 0.06 eV per atom and volumes by 1.7% on average. Its competing phases and elements may have used any of our builds. Put on one zero, their energies agreed within 0.13 meV per atom in nine of ten, but about one magnetic run in fifty ended in another state."}}, "run_times": {"relaxation_and_ground_state": ["The learned potential PET-MAD, first guess at the structure, which DFT may not use (56 atoms): 14 s on 4 vCPUs (AMD EPYC).", "r²SCAN+rVV10 single point, 2 runs (56 atoms): 37 s (6 k-points, spin-polarised) and 53 s (30 k-points) on 16 vCPUs (AMD EPYC).", "r²SCAN+rVV10 relaxation (56 atoms, 12 k-points, 5 steps): 36 s on 16 vCPUs (AMD EPYC).", "r²SCAN+rVV10 single point with band energies, 2 runs (56 atoms, 16 k-points): 38 s (bands at 8 k-points) and 70 s (bands at 39 k-points) on 16 vCPUs (AMD EPYC).", "Together these used 63 vCPU-minutes."]}}